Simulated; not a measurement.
{"formula": "AuTiF6", "space_group": "P-1", "property": "magnetic ground state among collinear orders", "method": {"name": "r²SCAN+U+rVV10 (U = 1.4 eV on Ti)", "program": "dft", "known_error": "On oxides and halides with a U in our tests, it told rightly whether a magnet has a net moment or is an antiferromagnet in 158 of 184, missed measured ordered moments by 0.3 μB on average, and gave an order to 10 of 11 that really have none. Its competing phases and elements may have used one too. Put on one zero, their energies agreed within 0.13 meV per atom in nine of ten, but about one magnetic run in fifty ended in another state."}, "notes": ["The moments are spins alone, and a site's is that within a sphere whose radius is about 0.4 of its atom's shortest bond.", "A label such as F1 counts that element's sites, in the structure's order.", "The values with spin–orbit coupling rest on a further run, with no atom moved and the spins started along c. All the others leave it out.", "With spin–orbit coupling a gap in r²SCAN+U+rVV10 is usually too narrow, so it needn't be nearer the real one than the gap without."], "caution": "Some of these results are doubtful; see the notes after them.", "structure": {"cell": {"a": 4.999, "b": 5.008, "c": 5.47, "alpha": 66.73, "beta": 87.76, "gamma": 61.4}, "sites": [["Au", "1a", 0, 0, 0], ["Ti", "1f", 0.5, 0, 0.5], ["F", "2i", 0.1393, 0.1459, 0.2626], ["F", "2i", 0.2425, 0.1888, 0.7228], ["F", "2i", 0.4847, 0.3965, 0.2959]], "relaxed_in": "r²SCAN+U+rVV10 (U = 1.4 eV on Ti)", "starting_structure": "a calculated one from the Alexandria database"}, "values": {"magnetic_order": "antiferromagnetic", "kind_of_order_is_decided_in_this_method": true, "net_moment_μB_per_formula_unit": 0.0, "site_moments_μB": {"Au": [0.61, -0.61], "F1": [0.07, -0.07], "F2": [0.07, -0.07]}, "with_spin_orbit": {"sizes_of_spin_moments_μB": {"Au": 0.57}}, "without_it_on_the_same_k_points": {"sizes_of_spin_moments_μB": {"Au": 0.61}}, "list_of_orders": [{"order": "the ground state's order (spins opposed in all of the Au–Au pairs at 5.00 Å, none at 5.47 Å and all at 5.78 Å)", "energy_meV_per_magnetic_atom": -6.1}, {"order": "spins opposed in half of the Au–Au pairs at 5.00 Å, none at 5.47 Å and none at 5.78 Å", "energy_meV_per_magnetic_atom": -6.0}, {"order": "spins opposed in none of the Au–Au pairs at 5.00 Å, all at 5.47 Å and all at 5.78 Å", "energy_meV_per_magnetic_atom": -4.8}, {"order": "spins opposed in half of the Au–Au pairs at 5.00 Å, all at 5.47 Å and none at 5.78 Å", "energy_meV_per_magnetic_atom": -4.7}, {"order": "parallel spins", "energy_meV_per_magnetic_atom": 0}]}, "ground_state": {"method": "r²SCAN+U+rVV10", "program": "dft", "energy_above_hull_meV_per_atom": 49}, "notes_on_the_results": {"notes": ["By their coarse meshes of k-points, the list's energies can be several meV off.", "Spins are opposed in all of the Au–Au pairs at 5.00 Å and in none at 5.11 Å. The spins form alternating (110) layers, 4.1 Å apart.", "This is the lowest state found from 13 collinear starts. The list's distances and energies, per Au, are from rougher runs with fewer k-points, on the structure relaxed from parallel spins. With the two compared states relaxed and with the full k-points, this state lies 6.1 meV per Au below parallel spins. The list leaves out further states, from −1.0 up.", "The crystal has moments on Au, which has no U, and in our tests on such compounds the gap in r²SCAN+U+rVV10 was typically a third of HSE06's."]}}